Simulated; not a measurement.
{"formula": "Ba5Ti2As6", "space_group": "Pbam", "property": "orbital make-up of the electronic states", "method": {"name": "r²SCAN+rVV10, with Löwdin's projections of the states", "program": "our DFT code", "known_error": "In our tests on 61 crystals, our DFT code and VASP agreed within 0.05 eV on a centre and 1 point on a share nine times in ten, but another choice of orbitals often changes a share by 10 to 60% of itself, and typically moves a centre by 0.1 eV, or by 0.3 for an early metal's d and 0.7 for a metal's p."}, "notes": ["Our DFT code projects the states on free atoms' orbitals, made orthogonal by Löwdin's method, and our own script averages over energy, so counts and shares are approximate.", "A shell's centre is the mean energy of the middle 80% of its filled states, over all its element's atoms, and its marks are the means around their 10% and 90% points. Its count includes its share of the bonds, so a formally empty shell has one too.", "Energies are from the valence-band top, and states are counted down to −17 eV. A shell may have gaps between its marks, so its centre is a mean and needn't be a level. Weight in a distant band can pull a mark far out, and the centre too.", "The shares of the highest filled and the lowest empty state are means over any states that are degenerate with them. Those within 0.3 eV can differ, since a flatter band nearby can outweigh that state.", "The rest of the states lies in shells that aren't named, such as most elements' outer s, or in no orbital, as between the atoms. Most metals' empty p shells aren't projected on, so their neighbours' counts and shares take in part of that weight.", "The empty d shell of Ba is projected on for the shares, and not for the counts.", "The d shell of Ba is wide enough to take in part of the neighbours' states, so its weight in the filled states can be too high.", "These states are calculated without spin–orbit coupling, which would split Ba 5p."], "caution": "The crystal's structure or ground state is in some doubt; see the notes after the results.", "structure": {"cell": {"a": 12.663, "b": 14.976, "c": 4.363}, "sites": [["Ba", "2a", 0, 0, 0], ["Ba", "4g", 0.0764, 0.2462, 0], ["Ba", "4g", 0.1629, 0.4995, 0], ["Ti", "4h", 0.1761, 0.7103, 0.5], ["As", "4g", 0.1746, 0.8026, 0], ["As", "4h", 0.0195, 0.6193, 0.5], ["As", "4h", 0.1731, 0.1006, 0.5]], "relaxed_in": "r²SCAN+rVV10", "starting_structure": "a calculated one from the Alexandria database"}, "values": {"filled_shells": {"Ba 5p": {"electrons_per_atom": 6.0, "centre_eV": -13.25, "lower_mark_eV": -14.0, "upper_mark_eV": -12.3}, "Ti 3d": {"electrons_per_atom": 2.7, "centre_eV": -1.56, "lower_mark_eV": null, "upper_mark_eV": -0.7}, "As 4s": {"electrons_per_atom": 1.8, "centre_eV": -9.54, "lower_mark_eV": -10.6, "upper_mark_eV": -9.2}, "As 4p": {"electrons_per_atom": 4.5, "centre_eV": -1.55, "lower_mark_eV": -2.6, "upper_mark_eV": -0.6}}, "shares_within_0.3_eV_of_the_valence_band_top_percent": {"As 4p": 71, "Ba 5d": 15, "Ti 3d": 9, "As 4s": 1, "the rest": 4}, "shares_within_0.3_eV_of_the_conduction_band_bottom_percent": {"Ti 3d": 46, "Ba 5d": 44, "As 4p": 5, "As 4s": 1, "the rest": 4}, "shares_of_the_highest_filled_state_percent": {"As 4p": 81, "Ba 5d": 10, "Ti 3d": 4, "the rest": 5}, "shares_of_the_lowest_empty_state_percent": {"Ba 5d": 47, "Ti 3d": 47, "As 4p": 2, "As 4s": 1, "the rest": 3}}, "ground_state": {"method": "r²SCAN+rVV10", "program": "our DFT code", "energy_above_hull_meV_per_atom": 78, "magnetic_order": "none"}, "notes_on_the_results": {"notes": ["Part of Ti 3d lies far down, among the s bands, which pull its lower mark down to −4.3 eV, so that isn't given as a value.", "The highest energy at which Ba 5p holds most of the states is −12.59 eV, and the next band begins 2.25 eV above that.", "The remaining notes are on the crystal's structure and ground state.", "At its size, the gap in r²SCAN+rVV10 is typically 20 to 40% too narrow, by our tests, and can be under half the real one."]}, "run_times": {"this_property": ["Our DFT code, r²SCAN+rVV10 single point with density of states, 2 runs (26 atoms, 63 k-points, 260-point k-mesh for the density of states): 71 to 81 s each on 16 vCPUs (AMD EPYC).", "Of these, the runs added for the analysis of the shells (methods run: r²SCAN+rVV10) used 22 vCPU-minutes.", "Of these, the runs added for the analysis of the band edges (methods run: r²SCAN+rVV10) used 19 vCPU-minutes.", "A calculation may also rest on runs that weren't added for it."]}}